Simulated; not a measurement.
{"formula": "Li3FeIrO5", "space_group": "P-1", "property": "effective masses", "method": {"name": "r²SCAN+U without spin–orbit coupling or phonons, as the bare bands' conductivity masses, averaged over each edge's carriers at 300 K", "program": "The DFT code and BoltzTraP2 26.3.1"}, "notes": ["A carrier's mass is the harmonic mean over directions.", "The distance to the next band is the least at one k-point, among the states within 0.1 eV of the edge.", "Spin–orbit coupling on its heavy atoms can change the masses markedly.", "The moments are held in their order, which a real crystal may have lost at 300 K. Another order, even of nearly the same energy, can halve or double a heavy mass.", "Values are capped at 50 mₑ. A heavier mass is only rough, and the interpolation's noise can make it far too light.", "These masses can depend strongly on the U, and with the same U two codes differed by a quarter in one of our tests. Real carriers in such a crystal may hop as small polarons, which are left out.", "The remaining notes are on the crystal's structure and ground state.", "In our tests on oxides, the gap in r²SCAN with a U missed measured ones by 0.5 eV on average, and was about as often too wide as too narrow.", "r²SCAN+U can choose the wrong magnetic order, or give one to a crystal that really has none."], "caution": "Some of these results are doubtful; see the notes after them.", "structure": {"cell": {"a": 5.156, "b": 5.917, "c": 6.584, "alpha": 105, "beta": 97.45, "gamma": 107.49}, "sites": [["Li", "1a", 0, 0, 0], ["Li", "1c", 0, 0.5, 0], ["Li", "2i", 0.1921, 0.4021, 0.4044], ["Li", "2i", 0.3821, 0.8057, 0.8136], ["Fe", "2i", 0.1934, 0.8837, 0.382], ["Ir", "2i", 0.4095, 0.3216, 0.8208], ["O", "2i", 0.1028, 0.444, 0.7009], ["O", "2i", 0.116, 0.9788, 0.6974], ["O", "2i", 0.2943, 0.3413, 0.1049], ["O", "2i", 0.3055, 0.8447, 0.1078], ["O", "2i", 0.4906, 0.2429, 0.5263]], "relaxed_in": "r²SCAN+U (U = 2.5 eV on Fe)", "starting_structure": "a calculated one from the Materials Project"}, "values": {"electron_mass_mₑ": 41, "electron_masses_by_direction_mₑ": {"at 22° from the normal to the ab plane": 24, "at 18° from [1−11]": "over 50", "at 9° from [110]": "over 50"}, "electron_density_of_states_mass_mₑ": 20, "effective_density_of_conduction_states_at_300_K_per_cm3": 2.2e+21, "distance_to_the_next_conduction_band_of_its_spin_eV": 0.0, "hole_mass_mₑ": 4.9, "hole_masses_by_direction_mₑ": {"at 14° from b": 2.9, "at 21° from the normal to the bc plane": 4.4, "at 3° from the normal to the ab plane": 24}, "hole_density_of_states_mass_mₑ": 6.8, "effective_density_of_valence_states_at_300_K_per_cm3": 4.5e+20, "distance_to_the_next_valence_band_of_its_spin_eV": 0.11}, "ground_state": {"method": "r²SCAN+U", "program": "dft", "energy_above_hull_meV_per_atom": 28, "magnetic_order": "antiferromagnetic"}, "notes_on_the_results": {"notes": ["Electrons: 23.6 mₑ at 22° from the normal to the ab plane, 54 at 18° from [1−11] and 75 at 9° from [110], with a harmonic mean of 40.6. Their density-of-states mass, with all bands and valleys, is 19.8 mₑ. At the edge's own wavevector, the next band of its spin lies 0.05 eV higher. Among the states within 0.1 eV of the edge, that vertical distance falls to zero.", "The gap of these bands, 0.46 eV, is well under HSE06's, 1.59, but HSE06 can overstate the gaps of such compounds, so either may be the nearer.", "The real crystal may be a metal, without these band edges.", "The magnetic cell is twice as large as the crystal's primitive cell. That folds the bands, so the next band can be the same one, brought from another wavevector.", "The remaining notes are on the crystal's structure and ground state.", "Started from a learned potential's guess instead, DFT relaxes the crystal into another form, with space group P-1 and 9.15 Å³ per atom, which is 3 meV per atom lower.", "Against the structure on which the magnetic orders were first compared, the lowest one's relaxation strains the crystal by up to 1.7% and shifts atoms by up to 0.08 Å."], "on_the_method": {"known_error": "We have no test on magnets or on bands as narrow as its electrons' and holes', whose masses depend strongly on the functional and the U, and whose real carriers often hop as small polarons."}}, "run_times": {"this_property": ["r²SCAN+U single point with band energies, 6 runs (40 atoms, 320 k-points, spin-polarised): from 3.0 min (bands at 83 k-points) to 6.1 min (bands at 320 k-points) on 16 vCPUs (Intel Xeon), summing to 24 min.", "BoltzTraP2, band interpolation and Boltzmann transport (40 atoms, 12 bands, 429 irreducible k-points): 8 s on 4 vCPUs (Intel Xeon).", "Together these used 6.4 vCPU-hours."]}}